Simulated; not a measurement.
{"fragment": "chd", "formula": "C6H8", "covered_by": "acac*, 4 in the cell, or 2.5 a nm²", "abbreviations": {"acac": "acetylacetonate, C5H7O2", "chd": "1,3-cyclohexadiene, C6H8"}, "face": "Ru(0001)", "about": "Part of a network of reactions for the thermal atomic layer deposition of Ru on itself. The slab was cut from the crystal at rev-vdW-DF2's lattice (a = 2.711, c = 4.276 Å), and is 6.4 Å thick, with its lowest 50% of atoms held. In rev-vdW-DF2's tests of this slab with Cl, CO and an adatom, a finer k-mesh than the energies' moved an energy of adsorption by up to 0.01 eV (0.5%), a wider cell (where the site was the same) by 0.01 eV (0.6%), and more held layers by 0.07 eV (3.3%), where the percentages are of those energies' mean size.", "method": "Plane-wave PAW DFT in our DFT code. rev-vdW-DF2 made the structures and vibrations, from starts that learned potentials proposed, and r²SCAN+rVV10, optB88-vdW and RPBE are single points on those structures. optB88-vdW is close kin to rev-vdW-DF2, so their agreement shows little. RPBE has no dispersion, so it binds large fragments too weakly, to the slab and to each other. A star marks what is adsorbed. Energies are electronic, with no zero-point energy unless they say so. PET-MAD ran with D3 dispersion. The slab is Ru100, with its lowest 50 atoms held, in a cell of 1.59 nm² by 25 Å, with a dipole correction. Its k-mesh is 2×2 shifted for structures and 3×3 shifted for energies, which are extrapolated from a Gaussian smearing of 0.2 eV. Each energy had a search for lower electronic states. rev-vdW-DF2's also tested for a magnet, and the other methods have spin only where it found one. In a bond or a structure the slab's atoms are marked (s) and the layer's (l), and z is from the slab's highest atom under the layer alone. Atoms count as bonded within 1.22 times the sum of their covalent radii plus 0.1 Å, and hollows of different stacking aren't told apart. Wavenumbers are with the slab held still, so by the reduced mass the stretch of a bond to one of its atoms is too low, by up to about half where that atom is much the lighter. The layer is held still too, so the stretch of a heavy atom's bond to one of its light atoms can be several times too low. The layer's copies are spectators, and whatever the equation names is added to them. Every structure has that same count, which stay whole on the slab but are arranged anew, and its energy is taken against the layer alone, as its own search arranged it, which needn't be the lowest way. What is added can squeeze the spectators into the rest of a small cell, which can cost more than on a wide face at this coverage. Only a metal atom that is added, bare or in a complex, may bond to spectators, and not if one of its ligands is their like. Any other bond to one counts as another species, and so as another step. Whether such a layer would form, or last at a process's temperature, isn't tested here.", "the_layer_alone_in_rev-vdW-DF2": {"copies_by_their_bonds": {"C to 1 Ru (×2); O to 1 Ru (×2)": 2, "C to 1 Ru (×3); O to 1 Ru; O to 2 Ru": 1, "C to 1 Ru; H to 1 Ru (×2); O to 1 Ru (×2)": 1}}, "known_errors": ["Against 9 binding energies of H, O and small molecules on Ru, Rh and Ir, derived from measurements, the mean absolute error was 0.33 eV (29% of the mean size) in rev-vdW-DF2, 0.49 (43%) in r²SCAN+rVV10, 0.33 (29%) in optB88-vdW and 0.29 (25%) in RPBE. In rev-vdW-DF2, all of them were too strong. RPBE's error is mostly that of NH₃ and two alkanes, which it binds too weakly or not at all. In rev-vdW-DF2, 7 differences between them of over 0.2 eV (0.61 on average) were 25% off, and 100% had the right sign. So rev-vdW-DF2 missed our pass mark (0.2 eV and 25%, with differences under 50% off and 85% right in sign). Trends between faces are barely tested. No measured case had a halogen, a precursor or a large ligand, or was on Mo or a compound.", "That check is of clean faces. Among spectators only two values were checked, water's binding among O on Ru and CO's barrier to burning among O on Rh (with 0.44 of a layer, against the measured 0.5), and the mean absolute error was 0.18 eV (20% of the mean size) in rev-vdW-DF2, 0.33 (37%) in r²SCAN+rVV10, 0.18 (21%) in optB88-vdW and 0.27 (30%) in RPBE. These are too few for a pass.", "A lower arrangement may exist. A fragment that is no step's reactant has seldom had such a start.", "Of 161 random states and tops on covered faces, a search twice as long from another seed found one lower by over 0.1 eV for 29 (18%), by 1.12 eV at most, and only a higher one for 25. It found one for 1 of the 2 that had none.", "In 14 random cases with no spin in the narrower cells, VASP's r²SCAN+rVV10 gave the saddles' heights over their two ends within 0.008 eV of this program's on average (1.0% of their mean size), and 0.04 eV at worst."], "search": "The learned potential PET-MAD relaxed 73 starts, and then 32 changes to the lowest. Some were set aside, as it broke up (2 starts); a spectator rose out of contact with the slab (1 start). Another learned potential relaxed the lowest again. DFT relaxed 5 of the proposed structures. The given state is from one that was taken from the path of a step.", "reaction": "chd(g) → chd*", "its_energy_eV": {"covered": {"rev-vdW-DF2": -1.36, "r²SCAN+rVV10": -1.56, "optB88-vdW": -1.4, "RPBE": 0.65, "range": "2.21 eV, 178% of their mean size (0.20 eV without RPBE)", "signs": "differ, but only by RPBE's"}, "clean": {"rev-vdW-DF2": -2.48, "r²SCAN+rVV10": -2.89, "optB88-vdW": -2.29, "RPBE": -0.72}}, "rise_from_the_clean_face_eV": {"rev-vdW-DF2": 1.11, "r²SCAN+rVV10": 1.33, "optB88-vdW": 0.88, "RPBE": 1.37, "range": "0.49 eV, 42% of their mean size (0.45 eV without RPBE)", "signs": "agree"}, "in_rev-vdW-DF2": {"bonded": "C to 1 Ru (×5); H to 1 Ru", "bonded_on_the_clean_face": "C to 1 Ru (×3); C to 2 Ru; H to 1 Ru", "bonds_to_the_slab_Å": {"C1–Ru(s)": [2.13], "C3–Ru(s)": [2.47], "C5–Ru(s)": [2.17], "C10–Ru(s)": [2.36], "H11–Ru(s)": [1.78], "C13–Ru(s)": [2.34]}, "own_bonds_Å": {"C1–C3": 1.44, "C3–C5": 1.45, "C5–C7": 1.52, "C7–C10": 1.53, "C10–H11": 1.25, "C1–C13": 1.45, "C10–C13": 1.48}, "bader_charge_e": -0.31, "bader_charges_e": {"C1": -0.12, "C3": -0.15, "C5": -0.13, "C7": 0.06, "C10": -0.06, "C13": -0.14}, "work_function_eV": {"the_layer_alone": 3.63, "with_it": 3.35}, "wavenumbers_cm-1": "122 125 141 220 266 292 352 424 518 529 580 679 777 798 816 832 870 903 928 970 989 1039 1072 1106 1116 1175 1225 1265 1309 1337 1360 1371 1411 1465 1646 2844 2891 2920 2985 3024 3044 3126", "to_the_nearest_spectators_Å": ["H6–H(l) 2.04", "H11–H(l) 2.18", "H6–O(l) 2.29"], "structure_Å": "C1 0.00 0.00 1.97; H2 -0.09 1.02 2.34; C3 1.29 -0.63 1.89; H4 2.18 0.01 2.05; C5 1.44 -2.05 2.11; H6 2.43 -2.35 2.47; C7 0.29 -2.71 2.86; H8 0.39 -3.81 2.81; H9 0.35 -2.43 3.94; C10 -1.07 -2.28 2.34; H11 -1.29 -3.14 1.46; H12 -1.92 -2.57 2.98; C13 -1.18 -0.85 1.96; H14 -2.11 -0.36 2.24; Ru(s) 0.06 0.22 -0.16; Ru(s) 1.42 -2.14 -0.06; Ru(s) -1.32 -2.11 0.00; H(l) 2.79 -4.35 2.27; H(l) -2.76 -4.53 2.26; O(l) 4.67 -2.02 2.07"}, "notes": ["Some of the clean face's values are from a cell of another width."], "run_times": ["a search for a fragment's layers with the learned potential PET-MAD (226 atoms): 8,138 s on 16 vCPUs (AMD EPYC).", "anneals by molecular dynamics, and relaxations with a learned potential, and not DFT (156 atoms): 108 s on one shared H100.", "relaxations with a learned potential, and not DFT, 2 runs (156 to 170 atoms): 3 s each on one shared H100.", "rev-vdW-DF2 relaxation of a slab in our DFT code, 9 runs (156 to 170 atoms): 77 to 2,536 s each on 16 vCPUs (AMD EPYC, Intel Xeon).", "a run of our DFT code that needed more memory (156 atoms): 382 s on 16 vCPUs (AMD EPYC).", "rev-vdW-DF2 single point on a slab in our DFT code, with a search for lower electronic states (156 atoms): 546 s on 32 vCPUs (AMD EPYC).", "a search for a fragment's poses with the learned potential PET-MAD (114 atoms): 1,292 s on 16 vCPUs (Intel Xeon).", "a search for a fragment's poses among spectators with the learned potential PET-MAD (170 atoms): 1,079 s on 16 vCPUs (Intel Xeon).", "rev-vdW-DF2 single point on a slab in our DFT code, with a search for lower electronic states, 3 runs (156 to 170 atoms): 96 to 1,074 s each on 16 vCPUs (AMD EPYC).", "r²SCAN+rVV10 single point on a slab in our DFT code, with a search for lower electronic states, 2 runs (156 to 170 atoms): 373 to 575 s each on 16 vCPUs (AMD EPYC).", "optB88-vdW single point on a slab in our DFT code, with a search for lower electronic states, 2 runs (156 to 170 atoms): 130 to 174 s each on 16 vCPUs (AMD EPYC).", "RPBE single point on a slab in our DFT code, with a search for lower electronic states, 2 runs (156 to 170 atoms): 108 to 143 s each on 16 vCPUs (AMD EPYC).", "rev-vdW-DF2 force constants of an adsorbate by finite differences in our DFT code, 3 runs (170 atoms): 1,158 to 1,506 s each on 16 vCPUs (AMD EPYC, Intel Xeon)."]}